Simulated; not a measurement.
{"formula": "La4Bi3As", "space_group": "Cmmm", "property": "electric field gradients and quadrupole couplings", "method": {"name": "r²SCAN+rVV10", "program": "dft", "known_error": "In our tests on 74 crystals, 83 quadrupole couplings of various elements lay typically 10% from the measured ones, and within 25% four times in five, though small ones can be far off."}, "notes": ["The gradients are for atoms at rest. Vzz is the tensor's principal value of largest size. A coupling is the size of eQVzz/h, for the isotope's tabulated quadrupole moment Q (Stone, IAEA, INDC(NDS)-0833, 2021, and for Bi arXiv:2503.19488). A site's number counts its element's sites in the structure's order. The gradients are calculated with harder PAW data than usual, which can change the gradients at elements other than Bi by about a tenth.", "Spin–orbit coupling is left out, which can move the gradients at and beside Bi. In our tests it moved some heavy elements' by next to nothing, and Bi's in Bi₂Se₃ by over half."], "caution": "Some of these results are doubtful; see the notes after them.", "values": {"sites": {"La1": {"Vzz_1e21_V_per_m2": -0.46, "asymmetry": 0.86, "isotope": "139La", "quadrupole_coupling_size_MHz": 2.3, "highest_NQR_line_MHz": 0.453}, "La2": {"Vzz_1e21_V_per_m2": 0.49, "asymmetry": 0.15, "isotope": "139La", "quadrupole_coupling_size_MHz": 2.43, "highest_NQR_line_MHz": 0.519}, "Bi1": {"Vzz_1e21_V_per_m2": 1.61, "asymmetry": 0.4, "Vzz_axis": "along b (towards a neighbouring La)", "isotope": "209Bi", "quadrupole_coupling_size_MHz": 16.4, "highest_NQR_line_MHz": 2.7}, "Bi2": {"Vzz_1e21_V_per_m2": -1.4, "asymmetry": 0.69, "Vzz_axis": "at 23° to its shortest bond (to La)", "isotope": "209Bi", "quadrupole_coupling_size_MHz": 14.3, "highest_NQR_line_MHz": 2.29}, "As": {"Vzz_1e21_V_per_m2": -0.59, "asymmetry": 0.65, "isotope": "75As", "quadrupole_coupling_size_MHz": 4.42, "highest_NQR_line_MHz": 2.36}}}, "structure": {"cell": {"a": 9.23, "b": 13.032, "c": 4.598}, "sites": [["La", "4g", 0.2373, 0, 0], ["La", "4j", 0, 0.2432, 0.5], ["Bi", "2c", 0.5, 0, 0.5], ["Bi", "4e", 0.25, 0.25, 0], ["As", "2d", 0, 0, 0.5]], "relaxed_in": "r²SCAN+rVV10", "starting_structure": "a calculated one from the Alexandria database"}, "ground_state": {"method": "r²SCAN+rVV10", "program": "dft", "energy_above_hull_meV_per_atom": 29, "magnetic_order": "none"}, "notes_on_the_results": {"notes": ["At Bi1, a coarser mesh of k-points changes the gradient by 13%.", "At Bi2, a coarser mesh of k-points changes the gradient by 9%.", "By Löwdin's projections, Bi1's p orbital along the axis of Vzz holds 1.29 electrons, and the two across it 1.29 each on average; Bi2's p orbital along the axis of Vzz holds 1.29 electrons, and the two across it 1.28 each on average. These counts move charge from anions to cations, so they compare only between sites with like neighbours, and to about 0.03 electron. In our tests an imbalance of under 0.2 electron followed the gradient poorly.", "At La1, La2 and As, a coarser mesh of k-points may change the gradient by up to a quarter, or by 0.04 × 10²¹ V/m² where it is small.", "Where the asymmetry is near 1, Vzz's sign and axis say little.", "The remaining notes are on the crystal's structure and ground state.", "Spin–orbit coupling takes the ground state's density of states at the Fermi level from 0.08 to 0.13 per eV per atom."]}, "run_times": {"this_property": ["r²SCAN+rVV10 single point with electric field gradients, 2 runs (8 atoms, 800 eV cutoff): 34 s (704 k-points) and 71 s (1,458 k-points) on 16 vCPUs (AMD EPYC).", "r²SCAN+rVV10 single point (8 atoms, 336 k-points): 14 s on 16 vCPUs (AMD EPYC).", "Together these used 32 vCPU-minutes."]}}